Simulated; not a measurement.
{"formula": "Zr3Al4C6", "space_group": "R-3m", "property": "shifts of the vibrations at Γ with pressure", "method": {"name": "harmonic modes at Γ, from force constants by perturbation theory in r²SCAN, in cells with 2% less and more volume, with the shape and atoms relaxed", "program": "The DFT code, with our own scripts for the modes and their slopes", "known_error": "In our only test on a metal, Sb, the slope was nearly twice the measured one, while in 14 insulators without moments, half of 62 measured slopes, all under 10 cm⁻¹ per GPa, were met within 0.4."}, "notes": ["A Grüneisen parameter is −d ln ν/d ln V, and a slope is that times the frequency over the bulk modulus, both at zero pressure and 0 K.", "In our tests, two codes' Grüneisen parameters differed by up to 0.15 for lines above 170 cm⁻¹, and mostly by up to 0.4 for those from 90 to 150, and none under 90 was compared. For a line near 90 cm⁻¹ that pressure softens fast, they were −5.9 and −4.4.", "The k-points can move a metal's low modes far: in our tests a denser mesh raised one by half in one metal, and made a large imaginary one real in another.", "The remaining notes are on the crystal's structure and ground state.", "A measured crystal that otherwise matches it is reported with a distortion to a lower symmetry, which the calculated one lacks."], "caution": "Some of these results are doubtful; see the notes after them.", "structure": {"cell": {"a": 3.34, "c": 49.188}, "sites": [["Zr", "3a", 0, 0, 0], ["Zr", "6c", 0, 0, 0.3885], ["Al", "6c", 0, 0, 0.148], ["Al", "6c", 0, 0, 0.2314], ["C", "6c", 0, 0, 0.0837], ["C", "6c", 0, 0, 0.192], ["C", "6c", 0, 0, 0.3055]], "relaxed_in": "r²SCAN", "starting_structure": "a measured one from the Crystallography Open Database"}, "values": {"highest_mode_slope_cm-1_per_GPa": 5.6, "highest_mode_gruneisen_parameter": 1.37, "least_gruneisen_parameter_of_modes_from_50_cm-1": 0.78, "modes": [{"frequency_cm-1": 101, "symmetry": "Eg", "allowed_in": "Raman", "gruneisen_parameter": 1.4, "slope_cm-1_per_GPa": 0.7, "kinetic_energy_and_motion": "Zr 80%"}, {"frequency_cm-1": 107, "symmetry": "Eu", "allowed_in": "infrared", "gruneisen_parameter": 1.0, "slope_cm-1_per_GPa": 0.6, "kinetic_energy_and_motion": "Al 50%, Zr 28%, C 21%"}, {"frequency_cm-1": 158, "symmetry": "Eu", "allowed_in": "infrared", "gruneisen_parameter": 1.9, "slope_cm-1_per_GPa": 1.5, "kinetic_energy_and_motion": "Zr 91%"}, {"frequency_cm-1": 177, "symmetry": "A1g", "allowed_in": "Raman", "gruneisen_parameter": 1.41, "slope_cm-1_per_GPa": 1.2, "kinetic_energy_and_motion": "Zr 74%, Al 16%"}, {"frequency_cm-1": 179, "symmetry": "A2u", "allowed_in": "infrared", "gruneisen_parameter": 1.05, "slope_cm-1_per_GPa": 0.9, "kinetic_energy_and_motion": "Al 60%, Zr 30%"}, {"frequency_cm-1": 208, "symmetry": "Eg", "allowed_in": "Raman", "gruneisen_parameter": 1.63, "slope_cm-1_per_GPa": 1.7, "kinetic_energy_and_motion": "Al 70%, Zr 18%"}, {"frequency_cm-1": 225, "symmetry": "Eu", "allowed_in": "infrared", "gruneisen_parameter": 1.22, "slope_cm-1_per_GPa": 1.4, "kinetic_energy_and_motion": "Al 74%"}, {"frequency_cm-1": 276, "symmetry": "Eg", "allowed_in": "Raman", "gruneisen_parameter": 0.78, "slope_cm-1_per_GPa": 1.1, "kinetic_energy_and_motion": "Al 74%, C 26%"}, {"frequency_cm-1": 291, "symmetry": "A2u", "allowed_in": "infrared", "gruneisen_parameter": 1.11, "slope_cm-1_per_GPa": 1.6, "kinetic_energy_and_motion": "Zr 76%, Al 18%"}, {"frequency_cm-1": 336, "symmetry": "A1g", "allowed_in": "Raman", "gruneisen_parameter": 1.94, "slope_cm-1_per_GPa": 3.3, "kinetic_energy_and_motion": "Al 80%"}, {"frequency_cm-1": 377, "symmetry": "A2u", "allowed_in": "infrared", "gruneisen_parameter": 1.26, "slope_cm-1_per_GPa": 2.4, "kinetic_energy_and_motion": "C 37%, Al 35%, Zr 28%"}, {"frequency_cm-1": 408, "symmetry": "A1g", "allowed_in": "Raman", "gruneisen_parameter": 0.9, "slope_cm-1_per_GPa": 1.8, "kinetic_energy_and_motion": "Al 74%, C 16%"}, {"frequency_cm-1": 421, "symmetry": "Eu", "allowed_in": "infrared", "gruneisen_parameter": 2.01, "slope_cm-1_per_GPa": 4.2, "kinetic_energy_and_motion": "C 89%"}, {"frequency_cm-1": 463, "symmetry": "Eg", "allowed_in": "Raman", "gruneisen_parameter": 1.84, "slope_cm-1_per_GPa": 4.3, "kinetic_energy_and_motion": "C 90%"}, {"frequency_cm-1": 498, "symmetry": "A2u", "allowed_in": "infrared", "gruneisen_parameter": 1.38, "slope_cm-1_per_GPa": 3.5, "kinetic_energy_and_motion": "C 67%, Al 29%"}, {"frequency_cm-1": 519, "symmetry": "Eu", "allowed_in": "infrared", "gruneisen_parameter": 1.89, "slope_cm-1_per_GPa": 4.9, "kinetic_energy_and_motion": "C 87%; stretches Al–C"}, {"frequency_cm-1": 526, "symmetry": "Eg", "allowed_in": "Raman", "gruneisen_parameter": 1.72, "slope_cm-1_per_GPa": 4.5, "kinetic_energy_and_motion": "C 91%; stretches Al–C"}, {"frequency_cm-1": 539, "symmetry": "A1g", "allowed_in": "Raman", "gruneisen_parameter": 1.2, "slope_cm-1_per_GPa": 3.2, "kinetic_energy_and_motion": "C 81%, Al 17%"}, {"frequency_cm-1": 604, "symmetry": "A2u", "allowed_in": "infrared", "gruneisen_parameter": 1.09, "slope_cm-1_per_GPa": 3.3, "kinetic_energy_and_motion": "C 80%, Al 19%"}, {"frequency_cm-1": 654, "symmetry": "A1g", "allowed_in": "Raman", "gruneisen_parameter": 1.02, "slope_cm-1_per_GPa": 3.4, "kinetic_energy_and_motion": "C 97%"}, {"frequency_cm-1": 714, "symmetry": "Eg", "allowed_in": "Raman", "gruneisen_parameter": 1.5, "slope_cm-1_per_GPa": 5.4, "kinetic_energy_and_motion": "C 73%, Al 27%; stretches Al–C"}, {"frequency_cm-1": 723, "symmetry": "A2u", "allowed_in": "infrared", "gruneisen_parameter": 1.53, "slope_cm-1_per_GPa": 5.6, "kinetic_energy_and_motion": "C 83%, Al 16%; stretches Al–C"}, {"frequency_cm-1": 731, "symmetry": "Eu", "allowed_in": "infrared", "gruneisen_parameter": 1.37, "slope_cm-1_per_GPa": 5.0, "kinetic_energy_and_motion": "C 71%, Al 29%; stretches Al–C"}, {"frequency_cm-1": 810, "symmetry": "A1g", "allowed_in": "Raman", "gruneisen_parameter": 1.37, "slope_cm-1_per_GPa": 5.6, "kinetic_energy_and_motion": "C 88%; stretches Al–C"}], "bulk_modulus_GPa": 199, "percent_change_of_axes_for_1_percent_of_volume": {"a": 0.32, "c": 0.35}}, "ground_state": {"method": "r²SCAN", "program": "dft", "energy_above_hull_meV_per_atom": 33, "magnetic_order": "none"}, "notes_on_the_results": {"notes": ["If it's really a metal, free electrons largely hide the infrared lines.", "A separate calculation of its harmonic spectrum, by frozen waves, found no imaginary mode at its own wavevectors.", "The remaining notes are on the crystal's structure and ground state.", "The crystal's relaxation began in space group R3m with 13 atoms in the primitive cell, and ended within 0.03 Å of the higher symmetry of space group R-3m."]}, "run_times": {"this_property": ["r²SCAN relaxation in a fixed cell, 5 runs (13 atoms, 625 k-points): from 11 s (4 steps) to 14 s (3 steps) on 16 vCPUs (AMD EPYC), summing to 63 s.", "r²SCAN DFPT Γ-point phonons with their ground state, 3 runs (13 atoms, 625 k-points): 41 to 59 min each on 16 vCPUs (AMD EPYC), summing to 2.5 h.", "Together these used 40 vCPU-hours."]}}